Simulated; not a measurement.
{"material": "P6₃/mmc Co(10-10) on C2/m Ni₃Sn₄(001)", "family": "joints between two conductors", "design": {"substrate": "Ni3Sn4", "film": "Co", "fit": 1}, "method": "One abrupt interface between two stoichiometric slabs in vacuum, at 0 K, with the film strained to the substrate. Indices are on the axes of each space group's standard setting. Each crystal was relaxed beforehand in r²SCAN+rVV10 in VASP. The learned potential PET-MAD ranked its faces and endings, and with D3 chose the arrangement, and but for magnetic metals and some other magnets set the film's thinning and inner displacements and each slab's far face, which DFT holds as they are. r²SCAN+rVV10 in our DFT code (PAW, 480 eV, dipole correction) relaxed up to 6 Å on each side of the interface, and the same atoms of each slab alone, for up to three pairs of endings. The values are those of the pair with the highest work of separation less the cost of its two cuts, which is the potential's less what the bare slabs gain in DFT.", "check_against_measurements": {"summary": "The works were compared with published values for 30 pairs. The 6 pairs of solid elements, whose values rest on estimated surface energies, were 0.27 J/m² off (root mean square), but the 24 of a metal on a carbide, nitride or boride, mostly measured as liquid drops and then raised by 28% (the median by which the solid metals' calculated surface energies exceed their liquids' measured surface tensions), were 1.3 J/m² too high on average, and their differences hardly beat predicting none (1.15 against 1.26 J/m²). The work functions of 41 faces, nearly all of elements, were 0.31 eV off, and 0.11 eV too low on average. Works between other compounds, and the distance, are unchecked. About a fifth of the library was added after this comparison: most of its magnets, ordered alloys and semimetals, every crystal of over 24 atoms, and those with Pr, Nd or a noble gas.", "properties": {"work of separation": {"bar": "missed, with an error in a change of 1.18 J/m², against a bar of 0.45 and 1.44 for predicting no change", "least_change_taken_as_resolved": "1.45 J/m²"}, "contact potential": {"bar": "missed, with an error in a change of 0.41 eV, against a bar of 0.30 and 0.82 for predicting no change", "least_change_taken_as_resolved": "0.45 eV"}}}, "warnings": ["Nothing tests how far the two crystals would react in time, or whether this interface could be grown. Other faces, endings or oxygen contents can give very different values."], "substrate": {"formula": "Ni3Sn4", "space_group": "C2/m", "lattice_lengths_A": [12.135, 4.041, 5.201], "face": "(001)", "cells_in_the_ending": 1, "outer_planes_before_relaxing": "NiSn, Sn at 0.7 Å, Ni at 1.7 Å, Sn at 2.6 Å", "on_the_relaxed_bare_face": "each element's outermost atom lies at a depth of 0.0 Å for Sn and 0.1 Å for Ni", "bare_work_function_eV": 4.41}, "film": {"formula": "Co", "space_group": "P6_3/mmc", "lattice_lengths_A": [2.466, 2.466, 4.003], "face": "(10-10)", "cells_in_the_ending": 1, "outer_planes_before_relaxing": "Co, Co at 0.7 Å, Co at 2.1 Å, Co at 2.8 Å", "note": "The lattice lengths are the unstrained crystal's, and the bare levels the strained film's.", "bare_work_function_eV": 4.83}, "fit": "5 cells of Co(10-10) on 2 of Ni₃Sn₄(001), with [0001] along [010], in 49.0 Å² and 102 atoms; the film is strained by +0.9% and −1.6% in the plane and +0.4% along its normal", "values": {"work_of_separation_J_per_m2": 2.84, "shortest_distance_across_A": 2.31, "contact_potential_eV": 0.42}, "standard_errors": {}, "definitions": {"work_of_separation_J_per_m2": "The energy to part the interface into two relaxed slabs, with the film still strained.", "shortest_distance_across_A": "The shortest distance between an atom of the substrate and one of the film.", "contact_potential_eV": "The film's work function less the substrate's, on the bare faces that join."}, "search": ["the learned potential PET-MAD, with D3's dispersion, relaxed 32 placings, and has a work of separation of 3.50 J/m² for this one", "Ni₃Sn₄ ends, before relaxing and in one cell of its face, in NiSn, Sn at 0.7 Å, Ni at 1.7 Å, Sn at 2.6 Å", "Co ends, before relaxing and in one cell of its face, in Co, Co at 0.7 Å, Co at 2.1 Å, Co at 2.8 Å", "the potential has no spin, and was given Ni in place of Co", "in the search, ferromagnetic Co kept its bulk's structure throughout"], "other_endings": [], "bonding": "shortest distance across 2.31 Å (Co–Ni, the film's atom first); contacts within 1.17 times their covalent radii and 0.7 Å of both atoms' shortest: Co–Ni 12.2 per nm² at 2.31–2.63 Å, Co–Sn 22.4 per nm² at 2.49–2.96 Å", "structure": {"cell_A": [[4.041, 0.0, 0.0], [0.0, 12.135, 0.0], [0.0, 0.0, 40.32]], "symbols": "Ni Sn Sn Ni Sn Sn Ni Ni Sn Sn Ni Sn Sn Ni Ni Sn Sn Ni Sn Sn Ni Ni Sn Sn Ni Sn Sn Ni Ni Sn Sn Ni Sn Sn Ni Ni Sn Sn Ni Sn Sn Ni Co Co Co Co Co Co Co Co Co Co Co Co Co Co Co Co Co Co Co Co Co Co Co Co Co Co Co Co Co Co Co Co Co Co Co Co Co Co Co Co Co Co Co Co Co Co Co Co Co Co Co Co Co Co Co Co Co Co Co Co", "substrate_atoms": 42, "positions_from_the_learned_potential_A": [[4.04, 0.56, 7.07], [2.02, 2.15, 6.98], [4.04, 5.04, 7.44], [4.04, 2.74, 8.49], [0.0, 0.36, 9.52], [2.02, 3.19, 10.04], [0.0, 4.87, 10.21], [2.02, 5.28, 11.84], [2.02, 0.92, 11.96], [0.0, 3.71, 12.59], [0.0, 1.36, 13.53], [2.02, 5.09, 14.47], [2.02, 1.81, 15.1], [0.0, 3.52, 15.22], [2.02, 3.92, 16.91], [4.04, 5.61, 17.03], [0.0, 2.36, 17.63], [0.0, 12.08, 18.45], [2.02, 3.75, 19.58], [2.02, 0.63, 19.76], [0.0, 2.2, 20.34], [2.02, 6.63, 7.07], [4.04, 8.22, 6.98], [2.02, 11.11, 7.44], [2.02, 8.8, 8.49], [2.02, 6.43, 9.52], [4.04, 9.26, 10.04], [2.02, 10.94, 10.21], [4.04, 11.34, 11.84], [0.0, 6.98, 11.96], [2.02, 9.78, 12.59], [2.02, 7.43, 13.53], [0.0, 11.15, 14.47], [4.04, 7.88, 15.1], [2.02, 9.58, 15.22], [0.0, 10.0, 16.79], [2.02, 11.63, 16.92], [2.02, 8.5, 17.54], [2.02, 6.1, 18.59], [0.0, 10.0, 20.11], [0.0, 6.58, 20.24], [2.02, 8.23, 19.93], [0.0, 9.37, 33.34], [2.02, 8.16, 32.62], [0.0, 10.59, 31.19], [2.02, 9.37, 30.48], [0.0, 9.37, 29.05], [2.02, 8.16, 28.33], [0.0, 10.59, 26.91], [2.02, 9.37, 26.19], [0.0, 9.37, 24.76], [2.02, 8.16, 24.05], [0.0, 10.59, 22.62], [2.02, 9.37, 21.9], [0.0, 11.8, 33.34], [2.02, 10.59, 32.62], [0.0, 0.88, 31.19], [2.02, 11.8, 30.48], [0.0, 11.8, 29.05], [2.02, 10.59, 28.33], [0.0, 0.88, 26.91], [2.02, 11.8, 26.19], [0.0, 11.8, 24.76], [2.02, 10.59, 24.05], [0.0, 0.88, 22.62], [2.02, 11.8, 21.9], [0.0, 2.09, 33.34], [2.02, 0.88, 32.62], [0.0, 3.31, 31.19], [2.02, 2.09, 30.48], [0.0, 2.09, 29.05], [2.02, 0.88, 28.33], [0.0, 3.31, 26.91], [2.02, 2.09, 26.19], [0.0, 2.09, 24.76], [2.02, 0.88, 24.05], [0.0, 3.31, 22.62], [2.02, 2.09, 21.9], [0.0, 4.52, 33.34], [2.02, 3.31, 32.62], [0.0, 5.73, 31.19], [2.02, 4.52, 30.48], [0.0, 4.52, 29.05], [2.02, 3.31, 28.33], [0.0, 5.73, 26.91], [2.02, 4.52, 26.19], [0.0, 4.52, 24.76], [2.02, 3.31, 24.05], [0.0, 5.73, 22.62], [2.02, 4.52, 21.9], [0.0, 6.95, 33.34], [2.02, 5.73, 32.62], [0.0, 8.16, 31.19], [2.02, 6.95, 30.48], [0.0, 6.95, 29.05], [2.02, 5.73, 28.33], [0.0, 8.16, 26.91], [2.02, 6.95, 26.19], [0.0, 6.95, 24.76], [2.02, 5.73, 24.05], [0.0, 8.16, 22.62], [2.02, 6.95, 21.9]], "relaxed_positions_A": [[4.04, 0.56, 7.07], [2.02, 2.15, 6.98], [4.04, 5.04, 7.44], [4.04, 2.74, 8.49], [0.0, 0.36, 9.52], [2.02, 3.19, 10.04], [0.0, 4.87, 10.21], [2.02, 5.28, 11.84], [2.02, 0.92, 11.96], [0.0, 3.71, 12.59], [0.0, 1.36, 13.53], [2.02, 5.09, 14.47], [2.02, 1.81, 15.1], [0.0, 3.52, 15.22], [2.02, 3.93, 16.88], [4.04, 5.61, 17.01], [0.0, 2.36, 17.62], [0.0, 12.08, 18.41], [2.02, 3.72, 19.52], [2.02, 0.54, 19.8], [0.0, 2.17, 20.26], [2.02, 6.63, 7.07], [4.04, 8.22, 6.98], [2.02, 11.11, 7.44], [2.02, 8.8, 8.49], [2.02, 6.43, 9.52], [4.04, 9.26, 10.04], [2.02, 10.94, 10.21], [4.04, 11.34, 11.84], [0.0, 6.98, 11.96], [2.02, 9.78, 12.59], [2.02, 7.43, 13.53], [0.0, 11.15, 14.47], [4.04, 7.88, 15.1], [2.02, 9.58, 15.22], [0.0, 10.0, 16.84], [2.02, 11.65, 16.9], [2.02, 8.47, 17.56], [2.02, 6.08, 18.57], [0.0, 9.94, 19.91], [0.0, 6.53, 20.17], [2.02, 8.21, 19.98], [0.0, 9.37, 33.35], [2.02, 8.16, 32.64], [0.0, 10.59, 31.21], [2.02, 9.37, 30.49], [0.0, 9.37, 29.06], [2.02, 8.16, 28.35], [0.0, 10.6, 26.93], [2.02, 9.37, 26.22], [0.0, 9.37, 24.78], [2.02, 8.16, 24.03], [0.0, 10.61, 22.66], [2.02, 9.44, 21.93], [0.0, 11.8, 33.35], [2.02, 10.59, 32.64], [0.0, 0.88, 31.21], [2.02, 11.8, 30.49], [0.0, 11.8, 29.06], [2.02, 10.59, 28.35], [0.0, 0.89, 26.93], [2.02, 11.82, 26.2], [0.0, 11.82, 24.77], [2.02, 10.58, 24.14], [0.0, 0.92, 22.58], [2.02, 11.76, 22.11], [0.0, 2.09, 33.35], [2.02, 0.88, 32.64], [0.0, 3.31, 31.21], [2.02, 2.09, 30.49], [0.0, 2.09, 29.06], [2.02, 0.88, 28.35], [0.0, 3.3, 26.94], [2.02, 2.1, 26.18], [0.0, 2.11, 24.75], [2.02, 0.92, 24.05], [0.0, 3.33, 22.57], [2.02, 2.14, 21.86], [0.0, 4.52, 33.35], [2.02, 3.31, 32.64], [0.0, 5.73, 31.21], [2.02, 4.52, 30.49], [0.0, 4.52, 29.06], [2.02, 3.31, 28.35], [0.0, 5.73, 26.93], [2.02, 4.51, 26.19], [0.0, 4.51, 24.8], [2.02, 3.32, 24.0], [0.0, 5.72, 22.7], [2.02, 4.59, 21.96], [0.0, 6.95, 33.35], [2.02, 5.73, 32.64], [0.0, 8.16, 31.21], [2.02, 6.95, 30.49], [0.0, 6.95, 29.06], [2.02, 5.73, 28.35], [0.0, 8.16, 26.94], [2.02, 6.95, 26.2], [0.0, 6.96, 24.79], [2.02, 5.74, 24.11], [0.0, 8.18, 22.62], [2.02, 6.95, 21.99]], "largest_force_eV_per_A": 0.063}, "run_times": ["structure search with the learned potential PET-MAD and D3 (102 atoms): 92 s on 16 vCPUs (Intel Xeon).", "r²SCAN+rVV10 relaxation of a slab in our DFT code, 3 runs (42 to 102 atoms): 39 to 1,071 s each on 16 vCPUs (AMD EPYC).", "r²SCAN+rVV10 single point of a slab in our DFT code (102 atoms): 636 s on 60 vCPUs (AMD EPYC).", "r²SCAN+rVV10 single point of a slab in our DFT code, 2 runs (42 to 60 atoms): 78 to 227 s each on 16 vCPUs (AMD EPYC)."]}